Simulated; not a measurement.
{"formula": "Ba3YInS6", "space_group": "R-3c", "property": "large polarons", "method": {"name": "r²SCAN+rVV10, by Fröhlich's model and Feynman's solution of it, from the band masses, the Born charges and the vibrations at Γ, with the response to a field in r²SCAN", "program": "dft", "known_error": "In our tests on six simple semiconductors and halides, the electrons' coupling lay within 20% of the value that follows from measurements in five (listed by Devreese, arXiv:cond-mat/0004497) and was half of it in CuCl (whose measured phonon we took from memory), and holes, edges of d or f bands and compounds of Pb, Bi or Po weren't tested."}, "notes": ["Spin–orbit coupling is left out. Where an edge is made of the levels of In, other than s levels, it can change that carrier's mass severalfold, and the other values change with the mass.", "Masses are in electron masses, at the polar phonons' energy from each band edge, and α is the Fröhlich coupling. The model leaves out short-range forces, which can trap a carrier whatever its α.", "Here k is in the reciprocal vectors of the cell that is given.", "The remaining notes are on the crystal's structure and ground state.", "The gap in r²SCAN+rVV10 is typically 20 to 30% too narrow, by our tests."], "structure": {"cell": {"a": 12.099, "c": 13.781}, "sites": [["Ba", "18e", 0.3812, 0, 0.25], ["Y", "6a", 0, 0, 0.25], ["In", "6b", 0, 0, 0], ["S", "36f", 0.0277, 0.1836, 0.3826]], "relaxed_in": "r²SCAN+rVV10", "starting_structure": "a guess, made by putting other elements into another crystal's structure, and relaxing or resizing it with learned potentials"}, "values": {"electron_frohlich_coupling": 1.81, "electron_polaron_binding_meV": 62, "electron_polaron_mass_m_e": 0.84, "hole_frohlich_coupling": 2.82, "hole_polaron_binding_meV": 99, "hole_polaron_mass_m_e": 3.0, "mean_longitudinal_polar_phonon_meV": 34}, "ground_state": {"method": "r²SCAN+rVV10", "program": "dft", "energy_above_hull_meV_per_atom": 0, "magnetic_order": "none"}, "notes_on_the_results": {"notes": ["ε∞ is 5.39 and ε₀ is 14.6, and 1/ε∞ − 1/ε₀, as a mean over directions, is 0.117. The longitudinal polar modes that screen most lie between 24 and 39 meV.", "Electrons, at Γ: the conductivity mass is 0.59, and α uses ⟨√m⟩² = 0.58. Summed over the polar modes, α is 1.81, and with a mean phonon of 33 meV the length √(ħ/2mω) is 14.1 Å. The polaron is bound by 61.8 meV, and its mass is 0.84. Another valley at the zone-boundary point k = (0.5, 0.5, 0), 0.12 eV further from the gap, is left out.", "Holes, at the zone-boundary point k = (0.5, 0.5, 0): the conductivity mass is 1.5, and α uses ⟨√m⟩² = 1.4, over 2 bands. Summed over the polar modes, α is 2.82, and with a mean phonon of 34 meV the length √(ħ/2mω) is 9.0 Å. The polaron is bound by 98.5 meV, and its mass is 3.0. With the band's anisotropy, the coupling adds to the polaron's mass, to first order, as α = 3.42 would in a round band. The bands' mixing, which is left out, would make the polaron heavier. By direction and band, the masses run from about 0.49 to 4.0 or more, so one mass stands for them only roughly.", "Each band within 0.12 eV of an edge is calculated out to 0.4 Å⁻¹ from it, and interpolated smoothly between the calculated directions. The conductivity mass is from the carriers' mean squared speed in those bands, by Boltzmann's weights. Their kT is set to two fifths of the phonons' energy, so that a parabolic band's current would be carried at that energy.", "For the coupling and the range of masses, a band is taken as a parabola in each direction, which understates α and the polaron's mass where it flattens further out. Where it doesn't reach the phonons' energy, the parabola is fitted where it comes nearest to that, and is rough. In the coupling, a split-off band counts by its Boltzmann factor at 300 K, or is left out if it's over 0.04 eV away and flat in some direction. A polaron's mass is the conductivity mass times the factor that Feynman's whole solution gives for the ellipsoid that best fits its band."]}, "run_times": {"this_property": ["r²SCAN+rVV10 finite-difference Γ-point phonons with their ground state (22 atoms, 3×3×3 k-mesh): 65 s on 16 vCPUs (AMD EPYC).", "r²SCAN DFPT permittivity and Born charges with their ground state (22 atoms, 3×3×3 k-mesh, further k-points of its own for the field's response): 26 s on 16 vCPUs (AMD EPYC).", "r²SCAN+rVV10 single point with band energies, 2 runs (22 atoms, 3×3×3 k-mesh): 21 s (bands at 56 k-points) and 27 s (bands at 105 k-points) on 16 vCPUs (AMD EPYC).", "r²SCAN+rVV10 single point with band energies, 2 runs (22 atoms, 3×3×3 k-mesh, bands at 6 k-points): 13 to 15 s each on 4 vCPUs (AMD EPYC).", "Together these used 39 vCPU-minutes."]}}